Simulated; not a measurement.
{"formula": "MgZr2Co2", "space_group": "P4/mbm", "property": "orbital make-up of the electronic states", "method": {"name": "r²SCAN, with Löwdin's projections of the states", "program": "our DFT code", "known_error": "In our tests on 61 crystals, our DFT code and VASP agreed within 0.05 eV on a centre and 1 point on a share nine times in ten, but another choice of orbitals often changes a share by 10 to 60% of itself, and typically moves a centre by 0.1 eV, or by 0.3 for an early metal's d and 0.7 for a metal's p."}, "notes": ["Our DFT code projects the states on free atoms' orbitals, made orthogonal by Löwdin's method, and our own script averages over energy, so counts and shares are approximate.", "A shell's centre is the mean energy of the middle 80% of its filled states, over all its element's atoms, and its marks are the means around their 10% and 90% points. Its count includes its share of the bonds, so a formally empty shell has one too.", "Energies are from the Fermi level, and states are counted down to −12 eV, or −17 for Zr 4d. A shell may have gaps between its marks, so its centre is a mean and needn't be a level. Weight in a distant band can pull a mark far out, and the centre too.", "Densities of states are of both spins, and are converged to about 5%, except beside narrow peaks and in dips. Those at the Fermi level are averaged over about 0.1 eV, so beside a steep edge they take in its tail.", "The rest of the states lies in shells that aren't named, such as most elements' outer s, or in no orbital, as between the atoms. Most metals' empty p shells aren't projected on, so their neighbours' counts and shares take in part of that weight.", "The remaining notes are on the crystal's structure and ground state.", "r²SCAN puts the magnetic metals Cr, Fe and Co too low in energy beside many of their compounds, so one that has been made can seem unstable, most of all where that element is among its competing phases.", "r²SCAN can give a metal moments that are too large, or that the real one lacks, and can choose the wrong order."], "structure": {"cell": {"a": 7.324, "c": 3.201}, "sites": [["Mg", "2a", 0, 0, 0], ["Zr", "4h", 0.1615, 0.6615, 0.5], ["Co", "4g", 0.3677, 0.8677, 0]], "relaxed_in": "r²SCAN", "starting_structure": "a calculated one from the Open Quantum Materials Database"}, "values": {"filled_shells": {"Zr 4d": {"electrons_per_atom": 3.3, "centre_eV": -2.03, "lower_mark_eV": -3.8, "upper_mark_eV": -0.4}, "Co 3d": {"electrons_per_atom": 7.9, "centre_eV": -1.88, "lower_mark_eV": -3.1, "upper_mark_eV": -0.7}}, "states_at_the_fermi_level_per_eV_per_atom": 1.0, "mean_states_per_eV_per_atom_in_ranges_from_the_fermi_level": {"−1.5 to 0 eV": 1.19, "−0.3 to 0 eV": 0.94, "0 to 0.3 eV": 0.87, "0 to 1.5 eV": 0.67}, "shares_at_the_fermi_level_percent": {"Zr 4d": 46, "Co 3d": 34, "the rest": 20}, "states_at_the_fermi_level_per_eV_per_atom_of_its_element": {"Zr 4d": 1.16, "Co 3d": 0.86}}, "ground_state": {"method": "r²SCAN", "program": "our DFT code", "energy_above_hull_meV_per_atom": 112, "magnetic_order": "antiferromagnetic"}, "notes_on_the_results": {"notes": ["Within 1.5 eV of the Fermi level the density of states, per eV and atom and averaged over about 0.1 eV, is highest (1.92) at −0.95 eV. Within 1.5 eV of the Fermi level it is lowest (0.41) at +0.60 eV."]}, "run_times": {"this_property": ["Our DFT code, r²SCAN single point with density of states (10 atoms, 275 k-points, 1,620-point k-mesh for the density of states, spin-polarised): 67 s on 16 vCPUs (AMD EPYC)."]}}